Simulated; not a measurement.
{"formula": "TlUO3F", "space_group": "P2_1/m", "property": "spin–orbit splittings at the band edges", "method": {"name": "r²SCAN with spin–orbit coupling", "program": "dft", "known_error": "In our tests on 11 semiconductors with no atom heavier than tellurium, r²SCAN's split-off energies were typically 5% under the measured ones (in Carrier and Wei, arXiv:cond-mat/0403409), while its gaps are usually too narrow, and its spin splittings have had only one test against measurement (Sakano et al., arXiv:1205.3005)."}, "notes": ["The bands, and so the gap, were made self-consistent with spin–orbit coupling, with no atom moved.", "The crystal has an inversion, which with time reversal keeps every level twofold, so no band's spins are split.", "Coordinates of k are in the reciprocal axes of the conventional cell.", "The remaining notes are on the crystal's structure and ground state.", "Where empty 5f levels set the gap, that in r²SCAN can be far narrower than a hybrid functional's, and we haven't tested it against measurement.", "With spin–orbit coupling a gap in r²SCAN is usually too narrow, so it needn't be nearer the real one than the gap without."], "caution": "The crystal's structure or ground state is in some doubt; see the notes after the results.", "structure": {"cell": {"a": 7.297, "b": 4.115, "c": 8.337, "beta": 127.24}, "sites": [["Tl", "2e", 0.2446, 0.25, 0.2543], ["U", "2e", 0.2767, 0.25, 0.7744], ["O", "2e", 0.085, 0.25, 0.8505], ["O", "2e", 0.4514, 0.25, 0.6813], ["O", "2e", 0.5697, 0.25, 0.1059], ["F", "2e", 0.9775, 0.25, 0.4115]], "relaxed_in": "r²SCAN", "starting_structure": "a calculated one, made by putting other elements into a structure from the Materials Project or the Crystallography Open Database and relaxing it with the learned potential PET-OMat"}, "values": {"r²SCAN_gap_without_the_coupling_eV": 2.09, "r²SCAN_gap_with_the_coupling_eV": 1.7, "valence_top_at": "zone-boundary point k = (0.5, 0, 0)", "conduction_bottom_at": "near k = (0.47, 0.11, 0)", "valence_spin_splitting_meV": 0, "valence_spin_splitting_coefficient_α_eV_Å": 0, "conduction_spin_splitting_meV": 0, "conduction_spin_splitting_coefficient_α_eV_Å": 0}, "ground_state": {"method": "r²SCAN", "program": "dft", "energy_above_hull_meV_per_atom": 0, "magnetic_order": "none"}, "notes_on_the_results": {"notes": ["Without the coupling, neither edge is a threefold level that lies clear of the other bands, so no split-off energy is given.", "The remaining notes are on the crystal's structure and ground state.", "The crystal's relaxation moved far from the starting structure."]}, "run_times": {"this_property": ["r²SCAN+SOC single point with band energies (12 atoms, 54 k-points, with a search for the band edges over many further k-points): 14 s on 16 vCPUs (Intel Xeon)."]}}